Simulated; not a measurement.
{"formula": "NaGa5I6", "space_group": "C2/m", "property": "Bader charges", "method": {"name": "r²SCAN+rVV10, with Bader's analysis of the density", "program": "our DFT code", "known_error": "In our tests on over 100 crystals, our DFT code's and VASP's mean charges of an element differed by 0.01 e in the median, and by about 0.3 e at most, in perchlorates, where our DFT code's match a calculation with all the electrons."}, "notes": ["A Bader charge is not an oxidation state: in a salt it's usually smaller, and in an alloy it also counts how the atoms share the space.", "Our own script averages the atoms' charges, and gives any maximum of the density on a bond between two like atoms of a non-metal or metalloid to those atoms.", "The values leave out spin–orbit coupling.", "The remaining notes are on the crystal's structure and ground state.", "The gap of a halide in r²SCAN+rVV10 is typically 25 to 35% too narrow, by our tests."], "values": {"mean_charges_e": {"Na": 0.86, "Ga": 0.55, "I": -0.6}, "mean_basin_volumes_Å3": {"Na": 10.2, "Ga": 24.3, "I": 46.5}}, "structure": {"cell": {"a": 7.952, "b": 13.765, "c": 7.955, "beta": 109.47}, "sites": [["Na", "2a", 0, 0, 0], ["Ga", "2d", 0, 0.5, 0.5], ["Ga", "4g", 0, 0.332, 0], ["Ga", "4h", 0, 0.1648, 0.5], ["I", "4i", 0.245, 0, 0.7508], ["I", "8j", 0.2457, 0.164, 0.2458]], "relaxed_in": "r²SCAN+rVV10", "starting_structure": "a calculated one from the Alexandria database"}, "ground_state": {"method": "r²SCAN+rVV10", "program": "our DFT code", "energy_above_hull_meV_per_atom": 102, "magnetic_order": "none"}, "run_times": {"this_property": ["Our DFT code, r²SCAN+rVV10 single point with Bader charges (12 atoms, 96 k-points): 23 s on 16 vCPUs (Intel Xeon)."]}}